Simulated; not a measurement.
{"formula": "Co2TiSn", "space_group": "Fm-3m", "property": "relaxed structure and ground state", "method": {"name": "vdW-DF3-opt2", "program": "VASP 6.6.1", "in_general": "The crystal is relaxed with density functional theory in VASP, a plane-wave PAW code, using vdW-DF3-opt2, a nonlocal van der Waals functional, with spin. DFT starts from a learned potential's guess (PET-MAD or PET-OMat) where that lies near the starting structure, and from the starting structure too where the guess goes far. A few collinear magnetic orders are tried wherever a moment survives, and the relaxation keeps the starting symmetry unless such an order lowers it. All this is at 0 K, for perfectly ordered crystals, without zero-point energy, spin–orbit coupling or a Hubbard U. VASP gives the energies, forces and stresses, and our own optimiser moves the atoms and the cell, with the stress corrected for the finite cutoff.", "caveats": ["This functional's exchange is a GGA's, which makes a magnetic insulator's gap far too narrow, or closes it. In our test rev-vdW-DF2 gave NiCl₂ 1.0 eV, where HSE06 gave 4.2."]}, "notes": ["This functional's exchange is a GGA's, which makes a magnetic insulator's gap far too narrow, or closes it. In our test rev-vdW-DF2 gave NiCl₂ 1.0 eV, where HSE06 gave 4.2."], "structure": {"cell": {"a": 6.04}, "sites": [["Co", "8c", 0.25, 0.25, 0.25], ["Ti", "4a", 0, 0, 0], ["Sn", "4b", 0.5, 0.5, 0.5]], "relaxed_in": "vdW-DF3-opt2", "starting_structure": "a measured one from the Crystallography Open Database", "before_relaxation": {"space_group": "Fm-3m", "cell": {"a": 6.076}, "sites": [["Co", "8c", 0.25, 0.25, 0.25], ["Ti", "4a", 0, 0, 0], ["Sn", "4b", 0.5, 0.5, 0.5]]}}, "values": {"volume_Å3_per_atom": 13.77, "density_g_per_cm3": 8.57, "formation_energy_eV_per_atom": -0.385, "band_gap_eV": 0.0, "magnetic_order": "ferromagnetic", "net_spin_moment_μB_per_formula_unit": 2.0, "largest_atomic_spin_moment_μB": 1.04}, "measured": ["Measured at an unlisted temperature: a = 6.076 Å (Journal of Magnetism and Magnetic Materials 30, 374, 1983; COD 1525529). The relaxed volume is 1.8% smaller."], "notes_on_the_results": {"notes": ["Relaxed Co₂TiSn: space group Fm-3m, 4 atoms in the primitive cell, 13.77 Å³ per atom, 8.57 g/cm³", "Neighbours: Co has 4 Sn at 2.62 Å, 4 Ti at 2.62 Å and 6 Co at 3.02 Å. Ti has 8 Co at 2.62 Å and 6 Sn at 3.02 Å. Sn has 8 Co at 2.62 Å and 6 Ti at 3.02 Å.", "Formation energy: −0.385 eV per atom, from ferromagnetic hcp Co (space group P6_3/mmc), ω-Ti (space group P6/mmm; vdW-DF3-opt2 puts this form 12 meV per atom lower than hcp Ti) and white Sn (space group I4_1/amd; vdW-DF3-opt2 puts this form 13 meV per atom lower than grey Sn).", "Magnetism: ferromagnetic, with a net moment of 2.00 μB per formula unit (μ₀M = 0.423 T). The moments within atomic spheres, whose radii are about 0.4 of each atom's shortest bond and so grow with it, are Co 1.04 μB.", "This is the lowest state found from eight collinear starts. On the structure relaxed from parallel spins, rougher runs with fewer k-points give the states these energies in meV per Co, by the share of Co–Co pairs that are opposed: parallel, 0; 1/6 at 3.02 Å, +33; half at 3.02 Å (0.7 μB on Co), +54; 1/3 at 3.02 Å (0.8 μB on Co), +62. With each relaxed and with the full k-points, the best other state of short period lies 47 meV per Co higher. An order that turns over less often, as with two layers up and two down, or unevenly, as with one spin in four, lies closer to parallel spins, at +28 meV per Co with the full k-points, but isn't counted as the best other state. The list leaves out further states, from +72 up.", "Band gap (vdW-DF3-opt2): none, so it is a metal. Its electrons could fill whole bands, but these overlap the next by at least 0.74 eV. The density of states at the Fermi level, averaged over about 0.1 eV, is 0.28 per eV per atom. Its spin polarisation is 92%, in favour of the majority spin. It is a half-metal: the minority spin has a gap of 0.36 eV, with the Fermi level 0.24 eV above the gap's lower edge. But the average reaches an edge of that gap, so the polarisation isn't a half-metal's 100% in the other spin, and the crystal may only be near one."]}, "run_times": {"this_calculation": ["VASP, vdW-DF3-opt2 single point, 10 runs: from 30 s (4 atoms, 5×5×5 k-mesh, spin-polarised, light settings) to 3.3 min (8 atoms, 392 k-points, spin-polarised) on 16 vCPUs (AMD EPYC), summing to 17 min.", "VASP, vdW-DF3-opt2 single point, 2 runs (16 atoms, spin-polarised): 5.3 min (128 k-points, light settings) and 9.0 min (196 k-points) on 32 vCPUs (AMD EPYC).", "The learned potential PET-OMat, finite-difference Hessian to precondition DFT's relaxation, 5 runs: from 9 s (4 atoms) to 11 s (8 atoms) on 4 vCPUs (AMD EPYC), summing to 49 s.", "VASP, vdW-DF3-opt2 relaxation, 4 runs (spin-polarised): from 3.3 min (4 atoms, 2,000 k-points, 3 steps) to 16 min (8 atoms, 245 k-points, 5 steps) on 16 vCPUs, summing to 33 min.", "VASP, vdW-DF3-opt2 relaxation (16 atoms, 100 k-points, spin-polarised, 5 steps): 20 min on 32 vCPUs (AMD EPYC).", "VASP, vdW-DF3-opt2 single point with band energies (4 atoms, 2,000 k-points, bands at 79 k-points, spin-polarised): 86 s on 16 vCPUs (AMD EPYC).", "Together these used 32 vCPU-hours."]}}